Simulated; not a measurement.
{"formula": "ScMn2Pt9", "space_group": "P4/mmm", "property": "plasma frequency and Fermi velocity", "method": {"name": "r²SCAN", "program": "The DFT code and BoltzTraP2 26.3.1", "known_error": "In our tests on 28 metals, its plasma frequencies missed the measured ones by 13% in the median and were mostly too high, most of all in the magnets Fe and FeSn, at 1.7 and 2.6 times the measured."}, "notes": ["BoltzTraP2 interpolated the bands from 5000 irreducible k-points. The sums over the Fermi surface are at 300 K, without spin–orbit coupling. The plasma frequency is Drude's, unscreened. All electrons are taken to have one mean free path λ, which isn't calculated. Correlations that make electrons heavier are left out.", "These are the figures of the magnetic order that is given, and can change much with that order.", "The remaining notes are on the crystal's structure and ground state.", "r²SCAN can give a metal moments that are too large, or that the real one lacks, and can choose the wrong order."], "caution": "The crystal's structure or ground state is in some doubt; see the notes after the results.", "structure": {"cell": {"a": 3.934, "c": 11.802}, "sites": [["Sc", "1a", 0, 0, 0], ["Mn", "2g", 0, 0, 0.3365], ["Pt", "1c", 0.5, 0.5, 0], ["Pt", "2e", 0, 0.5, 0.5], ["Pt", "2h", 0.5, 0.5, 0.3349], ["Pt", "4i", 0, 0.5, 0.1704]], "relaxed_in": "r²SCAN", "starting_structure": "a calculated one from the Alexandria database"}, "values": {"plasma_frequency_eV": 4.79, "rms_fermi_velocity_1e5_m_per_s": 4.18, "resistivity_times_mean_free_path_1e-16_ohm_m2": 10.1, "lowest_plasma_frequency_eV": 4.46, "highest_plasma_frequency_eV": 4.94, "resistivity_times_mean_free_path_along_best_axis_1e-16_ohm_m2": 9.54, "resistivity_times_mean_free_path_along_worst_axis_1e-16_ohm_m2": 11.6, "spin_polarisation_of_current_percent": 12}, "ground_state": {"method": "r²SCAN", "program": "dft", "energy_above_hull_meV_per_atom": 5, "magnetic_order": "ferromagnetic", "kind_of_order_is_decided_in_this_method": false}, "notes_on_the_results": {"notes": ["The plasma frequency is 4.94 eV in the ab plane and 4.46 along c, with a root mean square of 4.79.", "The resistivity times λ is 9.54 × 10⁻¹⁶ Ω m² in the ab plane and 11.6 along c, with a harmonic mean of 10.1.", "The mean plasma frequency is 3.59 eV for the majority spin and 3.17 eV for the minority spin, which add in squares. In these sums the two spins have 0.44 and 0.32 states per eV and atom, with root-mean-square velocities of 4.10 and 4.28 × 10⁵ m/s. With one relaxation time, the current's spin polarisation is 12%, in favour of the majority spin.", "The remaining notes are on the crystal's structure and ground state.", "The magnetic order is undecided, since the lowest states are too close to rank with confidence."]}, "run_times": {"this_property": ["r²SCAN single point with band energies, 31 runs (12 atoms, 648 k-points, spin-polarised): from 27 s (bands at 243 k-points) to 60 s (bands at 320 k-points) on 16 vCPUs (AMD EPYC), summing to 21 min.", "BoltzTraP2, band interpolation and Boltzmann transport, 5 runs (12 atoms, 21 bands): from 8 s (56 irreducible k-points) to 35 s (1,800 irreducible k-points) on 4 vCPUs (AMD EPYC), summing to 75 s.", "BoltzTraP2, band interpolation and Boltzmann transport (12 atoms, 21 bands, 5,000 irreducible k-points): 2.4 min on 32 vCPUs (AMD EPYC).", "Together these used 6.9 vCPU-hours."]}}